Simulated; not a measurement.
{"formula": "Ni3Ge", "space_group": "Pm-3m", "property": "surface energy and work function", "of": {"face": "(1 1 1)", "termination": "Ni3Ge, with Ni3Ge at 2.04 Å beneath it as cut"}, "method": {"name": "r²SCAN on a slab", "program": "dft", "known_error": "In our r²SCAN tests, work functions were 0.2 eV too low on average and up to 0.7 (37 faces of 16 crystals), and five elements' mean surface energies within 21% of measurement; compounds' are untested."}, "notes": ["The slab was started in the crystal's magnetic order, and no other was tried at the face.", "The surface stress is rough: in our test on one face of a metal, it went from 0.8 to 1.9 N/m with the mesh and the thickness.", "The cut breaks 27.8 Ni–Ge (2.50 Å) and 27.8 Ni–Ni (2.50 Å) bonds per nm², for the two new faces together.", "The slab is bare and stoichiometric. A learned potential (PET-OMat) chose its cut and starting positions, from which r²SCAN relaxed it. A reconstruction may have been missed, and no other thickness was tried."], "caution": "The crystal's structure or ground state is in some doubt; see the notes after the results.", "values": {"surface_energy_J_per_m2": 1.81, "work_function_eV": 4.91, "tensile_surface_stress_averaged_over_directions_N_per_m": 3.4, "outer_atoms_move_out_from_slab_middle_A": {"Ni": -0.05, "Ge": 0.1}}, "structure": {"cell": {"a": 3.533}, "sites": [["Ni", "3c", 0, 0.5, 0.5], ["Ge", "1a", 0, 0, 0]], "relaxed_in": "r²SCAN", "starting_structure": "a calculated one from the Materials Project", "slab": {"atoms": 24, "thickness_A": 12.2, "surface_cell": {"a": 5.0, "b": 5.0, "gamma": 60.0}}}, "ground_state": {"method": "r²SCAN", "program": "dft", "energy_above_hull_meV_per_atom": 0, "magnetic_order": "none"}, "notes_on_the_results": {"notes": ["The remaining notes are on the crystal's structure and ground state.", "Learned potentials relaxed some other structures of this formula and put them higher, and DFT didn't calculate them, so one may still be lower."]}, "run_times": {"this_property": ["The learned potential PET-OMat, first guess at the structure, which DFT may not use (4 atoms): 7 s on 4 vCPUs (AMD EPYC).", "The learned potential PET-OMat, screening and relaxations of candidate slabs, 3 runs (at most 96 atoms): from 22 s (1 face) to 1.7 min (8 faces) on 16 vCPUs, summing to 2.8 min.", "r²SCAN relaxation in a fixed cell, 5 runs (spin-polarised, cell with vacuum): from 93 s (12 atoms, 121 k-points, 4 steps) to 14 min (40 atoms, 48 k-points, 4 steps) on 16 vCPUs (AMD EPYC), summing to 31 min.", "r²SCAN single point, 5 runs (spin-polarised): from 78 s (12 atoms, 256 k-points, cell with vacuum) to 13 min (40 atoms, 88 k-points, cell with vacuum) on 16 vCPUs, summing to 28 min.", "r²SCAN single point, 6 runs (4 atoms, spin-polarised): from 5.2 min (4,864 k-points) to 17 min (4,576 k-points) on 4 vCPUs (Intel Xeon), summing to 55 min.", "r²SCAN single point, 2 runs (spin-polarised): 37 s (40 atoms, 88 k-points, cell with vacuum) and 1.8 min (8 atoms, 2,288 k-points) on one H100 GPU.", "Together these used 20 vCPU-hours and 2.4 min of an H100.", "These runs were for 5 cuts of its faces together."]}}